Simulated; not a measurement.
{"formula": "SbI5Cl6", "space_group": "P-1", "property": "band gap", "method": {"name": "HSE06, without phonons or spin–orbit coupling, but for the values that name the coupling", "program": "dft", "known_error": ""}, "notes": ["HSE06's band edges were sought on its k-mesh, at points where the ground state's bands lie at or near their edges, and where its own levels pointed to a narrower gap. So a place that symmetry doesn't fix is usually taken from those bands, and is only rough.", "The change that spin–orbit coupling makes to the gap is from HSE06 made self-consistent with it.", "Coordinates of k are in the reciprocal axes of the conventional cell."], "structure": {"cell": {"a": 7.601, "b": 7.601, "c": 8.011, "alpha": 89.38, "beta": 112.21, "gamma": 95.99}, "sites": [["Sb", "1a", 0, 0, 0], ["I", "1g", 0, 0.5, 0.5], ["I", "2i", 0.3803, 0.6131, 0.7624], ["I", "2i", 0.4439, 0.6697, 0.281], ["Cl", "2i", 0.0773, 0.3086, 0.0474], ["Cl", "2i", 0.2367, 0.9945, 0.8721], ["Cl", "2i", 0.2389, 0.9627, 0.3041]], "relaxed_in": "r²SCAN+rVV10", "starting_structure": "a calculated one from the Open Quantum Materials Database"}, "values": {"band_gap_eV": 1.88, "gap_type": "indirect", "valence_top_at": "zone-boundary point k = (0.5, 0, 0)", "conduction_bottom_at": "near k = (−0.13, 0.12, 0.08)", "least_direct_gap_eV": 1.96, "least_direct_gap_at": "near k = (−0.19, 0.12, 0.05)", "band_gap_with_spin_orbit_eV": 1.75, "gap_type_with_spin_orbit": "indirect, but nearly direct", "least_direct_gap_with_spin_orbit_eV": 1.76}, "ground_state": {"method": "r²SCAN+rVV10", "program": "dft", "energy_above_hull_meV_per_atom": 0, "band_gap_eV": 1.15, "band_gap_with_spin_orbit_eV": 1.09, "magnetic_order": "none"}, "run_times": {"this_property": ["HSE06 single point with band energies (12 atoms, 36 k-points, bands at 8 k-points): 34 s on 32 vCPUs (Intel Xeon).", "HSE06 single point with band energies (12 atoms, 12 k-points, bands at 3 k-points): 18 s on 16 vCPUs (AMD EPYC).", "HSE06+SOC single point with band energies (12 atoms, 12 k-points, bands at 3 k-points): 87 s on 32 vCPUs (Intel Xeon).", "Together these used 69 vCPU-minutes."]}}